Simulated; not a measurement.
{"formula": "Li2NbO3", "space_group": "P-1", "property": "magnetic ground state among collinear orders", "method": {"name": "r²SCAN", "program": "dft", "known_error": "On oxides and halides that come out as metals without a U in our tests, it told rightly whether a magnet has a net moment or is an antiferromagnet in 25 of 44, and gave moments to 32 of 38 that have no magnetic order. Its competing phases and elements may have used any of our builds. Put on one zero, their energies agreed within 0.13 meV per atom in nine of ten, but about one magnetic run in fifty ended in another state."}, "caution": "Some of these results are doubtful; see the notes after them.", "values": {"magnetic_order": "none", "kind_of_order_is_decided_in_this_method": true, "net_moment_μB_per_formula_unit": 0.0}, "structure": {"cell": {"a": 5.02, "b": 5.18, "c": 5.256, "alpha": 103.09, "beta": 115.57, "gamma": 102.06}, "sites": [["Li", "2i", 0.1218, 0.2276, 0.4559], ["Li", "2i", 0.2383, 0.7186, 0.2706], ["Nb", "2i", 0.4336, 0.2274, 0.091], ["O", "1a", 0, 0, 0], ["O", "1h", 0.5, 0.5, 0.5], ["O", "2i", 0.2087, 0.4953, 0.8638], ["O", "2i", 0.3222, 0.9811, 0.66]], "relaxed_in": "r²SCAN", "starting_structure": "a calculated one from the Materials Project"}, "ground_state": {"method": "r²SCAN", "program": "dft", "energy_above_hull_meV_per_atom": 76}, "notes_on_the_results": {"notes": ["The crystal's relaxation began in space group C2/c with 12 atoms in the primitive cell, and didn't keep that symmetry.", "No lower state came from starting with parallel or opposed spins.", "The ground state's bands, in r²SCAN, touch or overlap only slightly, and that functional can close a real gap."]}}